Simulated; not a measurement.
{"formula": "C10H8Cl4O6Pb", "space_group": "C2/c", "property": "orbital make-up of the electronic states", "method": {"name": "r²SCAN+rVV10, with Löwdin's projections of the states", "program": "our DFT code", "known_error": "In our tests on 61 crystals, our DFT code and VASP agreed within 0.05 eV on a centre and 1 point on a share nine times in ten, but another choice of orbitals often changes a share by 10 to 60% of itself, and typically moves a centre by 0.1 eV, or by 0.3 for an early metal's d and 0.7 for a metal's p."}, "notes": ["Our DFT code projects the states on free atoms' orbitals, made orthogonal by Löwdin's method, and our own script averages over energy, so counts and shares are approximate.", "A shell's centre is the mean energy of the middle 80% of its filled states, over all its element's atoms, and its marks are the means around their 10% and 90% points. Its count includes its share of the bonds, so a formally empty shell has one too.", "Energies are from the valence-band top, and states are counted down to −12 eV, or −17 for Pb 6s. A shell may have gaps between its marks, so its centre is a mean and needn't be a level. Weight in a distant band can pull a mark far out, and the centre too.", "The shares of the highest filled and the lowest empty state are means over any states that are degenerate with them. Those within 0.3 eV can differ, since a flatter band nearby can outweigh that state.", "The rest of the states lies in shells that aren't named, such as most elements' outer s, or in no orbital, as between the atoms.", "These states are calculated without spin–orbit coupling, which would split Pb 6p.", "The remaining notes are on the crystal's structure and ground state.", "The gap in r²SCAN+rVV10 is typically 20 to 30% too narrow, by our tests."], "caution": "Some of these results are doubtful; see the notes after them.", "values": {"filled_shells": {"Pb 6s": {"electrons_per_atom": 1.9, "centre_eV": -4.96, "lower_mark_eV": -8.0, "upper_mark_eV": -0.3}, "Pb 6p": {"electrons_per_atom": 0.9, "centre_eV": -3.46, "lower_mark_eV": -7.5, "upper_mark_eV": -1.1}, "H 1s": {"electrons_per_atom": 0.7, "centre_eV": -5.89, "lower_mark_eV": -11.5, "upper_mark_eV": -1.4}, "C 2p": {"electrons_per_atom": 2.5, "centre_eV": -5.27, "lower_mark_eV": -9.4, "upper_mark_eV": -1.1}, "O 2p": {"electrons_per_atom": 4.7, "centre_eV": -3.38, "lower_mark_eV": -7.5, "upper_mark_eV": -0.6}, "Cl 3p": {"electrons_per_atom": 5.0, "centre_eV": -3.14, "lower_mark_eV": -6.4, "upper_mark_eV": -1.2}}, "shares_within_0.3_eV_of_the_valence_band_top_percent": {"O 2p": 36, "C 2p": 28, "Cl 3p": 23, "Pb 6s": 7, "H 1s": 3, "Pb 6p": 1, "the rest": 2}, "shares_within_0.3_eV_of_the_conduction_band_bottom_percent": {"C 2p": 79, "O 2p": 9, "Cl 3p": 3, "Pb 6p": 3, "the rest": 6}, "shares_of_the_highest_filled_state_percent": {"O 2p": 53, "C 2p": 16, "Pb 6s": 13, "Cl 3p": 11, "H 1s": 3, "Pb 6p": 1, "the rest": 3}, "shares_of_the_lowest_empty_state_percent": {"C 2p": 74, "Pb 6p": 8, "O 2p": 8, "Cl 3p": 2, "the rest": 7}}, "structure": {"cell": {"a": 12.976, "b": 15.784, "c": 7.795, "beta": 96.84}, "sites": [["Pb", "4e", 0, 0.048, 0.25], ["H", "8f", 0.1599, 0.123, 0.5217], ["H", "8f", 0.1851, 0.4113, 0.5262], ["H", "8f", 0.1924, 0.318, 0.6547], ["H", "8f", 0.2306, 0.4174, 0.7499], ["C", "8f", 0.1323, 0.1012, 0.8732], ["C", "8f", 0.1434, 0.247, 1.0047], ["C", "8f", 0.1932, 0.1788, 0.9368], ["C", "8f", 0.1999, 0.3179, 0.0673], ["C", "8f", 0.2298, 0.3786, 0.6337], ["O", "8f", 0.1007, 0.0534, 0.9851], ["O", "8f", 0.1166, 0.0873, 0.7144], ["O", "8f", 0.1659, 0.1355, 0.4002], ["Cl", "8f", 0.0116, 0.243, 1.0107], ["Cl", "8f", 0.1372, 0.4038, 0.1435]], "relaxed_in": "r²SCAN+rVV10", "starting_structure": "a measured one from the Crystallography Open Database"}, "ground_state": {"method": "r²SCAN+rVV10", "program": "our DFT code", "energy_above_hull_meV_per_atom": 291, "magnetic_order": "none"}, "notes_on_the_results": {"notes": ["What a shell has below the lowest energy that is counted, as in the 2s bands of N, O and F, is left out, so its count can be short. That limit may run through a band here, so the marks and centres of H 1s may depend on it.", "The remaining notes are on the crystal's structure and ground state.", "Its volume ends 5% smaller than in the measured structure from which it began."]}, "run_times": {"this_property": ["Our DFT code, r²SCAN+rVV10 single point with density of states (58 atoms, 36 k-points, 252-point k-mesh for the density of states): 2.1 min on 16 vCPUs (AMD EPYC)."]}}